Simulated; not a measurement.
{"formula": "Ba3Ga2N4", "space_group": "Pnna", "property": "electric field gradients and quadrupole couplings", "method": {"name": "r²SCAN", "program": "dft", "known_error": "In our tests on 74 crystals, 83 quadrupole couplings of various elements lay typically 10% from the measured ones, and within 25% four times in five, though small ones can be far off."}, "notes": ["The gradients are for atoms at rest. Vzz is the tensor's principal value of largest size. A coupling is the size of eQVzz/h, for the isotope's tabulated quadrupole moment Q (Stone, IAEA, INDC(NDS)-0833, 2021). A site's number counts its element's sites in the structure's order.", "The remaining notes are on the crystal's structure and ground state.", "The gap in r²SCAN is typically 20 to 30% too narrow, by our tests."], "caution": "Some of these results are doubtful; see the notes after them.", "values": {"sites": {"Ba1": {"Vzz_1e21_V_per_m2": 10.2, "asymmetry": 0.63, "isotope": "137Ba", "quadrupole_coupling_size_MHz": 58.1, "highest_NQR_line_MHz": 30.9}, "Ba2": {"Vzz_1e21_V_per_m2": -12.1, "asymmetry": 0.85, "isotope": "137Ba", "quadrupole_coupling_size_MHz": 69.2, "highest_NQR_line_MHz": 38.6}, "Ga1": {"Vzz_1e21_V_per_m2": -3.48, "asymmetry": 0.33, "Vzz_axis": "along b", "isotope": "69Ga", "quadrupole_coupling_size_MHz": 14.4, "highest_NQR_line_MHz": 7.33}, "Ga2": {"Vzz_1e21_V_per_m2": -4.56, "asymmetry": 0.17, "Vzz_axis": "at 30° to its shortest bond (to N)", "isotope": "69Ga", "quadrupole_coupling_size_MHz": 18.8, "highest_NQR_line_MHz": 9.46}, "N1": {"Vzz_1e21_V_per_m2": 2.85, "asymmetry": 0.95, "isotope": "14N", "quadrupole_coupling_size_MHz": 1.41, "highest_NQR_line_MHz": 1.39}, "N2": {"Vzz_1e21_V_per_m2": -1.95, "asymmetry": 0.74, "isotope": "14N", "quadrupole_coupling_size_MHz": 0.964, "highest_NQR_line_MHz": 0.9}}}, "structure": {"cell": {"a": 6.209, "b": 10.491, "c": 10.063}, "sites": [["Ba", "4c", 0.25, 0, 0.094], ["Ba", "8e", 0.1103, 0.1557, 0.413], ["Ga", "4c", 0.25, 0, 0.7701], ["Ga", "4d", 0.6638, 0.25, 0.25], ["N", "8e", 0.0217, 0.0963, 0.6716], ["N", "8e", 0.1406, 0.647, 0.6282]], "relaxed_in": "r²SCAN", "starting_structure": "a measured one from the Crystallography Open Database"}, "ground_state": {"method": "r²SCAN", "program": "dft", "energy_above_hull_meV_per_atom": 0, "magnetic_order": "none"}, "notes_on_the_results": {"notes": ["By Löwdin's projections, Ga1's p orbital along the axis of Vzz holds 0.51 electrons, and the two across it 0.55 each on average; Ga2's p orbital along the axis of Vzz holds 0.51 electrons, and the two across it 0.52 each on average. These counts move charge from anions to cations, so they compare only between sites with like neighbours, and to about 0.03 electron. In our tests an imbalance of under 0.2 electron followed the gradient poorly.", "Where the asymmetry is near 1, Vzz's sign and axis say little."]}, "run_times": {"this_property": ["r²SCAN single point with electric field gradients (36 atoms, 60 k-points): 16 s on 16 vCPUs (AMD EPYC).", "r²SCAN single point (36 atoms, 60 k-points): 17 s on 16 vCPUs (AMD EPYC).", "Together these used 8.8 vCPU-minutes."]}}